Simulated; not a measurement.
{"formula": "NaCu(SO4)F", "space_group": "C2/c", "property": "orbital make-up of the electronic states", "method": {"name": "r²SCAN+U (U = 3 eV on Cu), with Löwdin's projections of the states", "program": "our DFT code", "known_error": "In our tests on eleven compounds of Cr to Ni, VASP's U, which acts on other orbitals than our DFT code's, gave the d states 1 to 9 points more of the valence edge, in one made the lowest empty state another band's, and moved the d states' centre up by up to 0.4 eV and the anion's p down by up to 0.6 in the five where those were compared, while another choice of orbitals often changes a share by 10 to 60% of itself."}, "notes": ["Our DFT code projects the states on free atoms' orbitals, made orthogonal by Löwdin's method, and our own script averages over energy, so counts and shares are approximate.", "A shell's centre is the mean energy of the middle 80% of its filled states, over all its element's atoms, and its marks are the means around their 10% and 90% points. Its count includes its share of the bonds, so a formally empty shell has one too.", "What a shell has below the lowest energy that is counted, as in the 2s bands of N, O and F, is left out, so its count can be short.", "Energies are from the valence-band top, and states are counted down to −12 eV. A shell may have gaps between its marks, so its centre is a mean and needn't be a level. Weight in a distant band can pull a mark far out, and the centre too.", "The U lowers the filled states of the shell that it acts on and raises the empty ones, so these figures depend on its size.", "The shares of the highest filled and the lowest empty state are means over any states that are degenerate with them. Those within 0.3 eV can differ, since a flatter band nearby can outweigh that state.", "The rest of the states lies in shells that aren't named, such as most elements' outer s, or in no orbital, as between the atoms. Most metals' empty p shells aren't projected on, so their neighbours' counts and shares take in part of that weight.", "The remaining notes are on the crystal's structure and ground state.", "In our tests on ten oxides and oxychlorides of divalent Cu, the gap in r²SCAN with a U missed measured ones by 0.4 eV on average, and was from 1.0 too narrow to 0.4 too wide.", "r²SCAN+U can choose the wrong magnetic order, or give one to a crystal that really has none."], "caution": "The crystal's structure or ground state is in some doubt; see the notes after the results.", "values": {"filled_shells": {"Cu 3d": {"electrons_per_atom": 9.1, "centre_eV": -3.14, "lower_mark_eV": -5.6, "upper_mark_eV": -1.3}, "S 3p": {"electrons_per_atom": 1.2, "centre_eV": -6.21, "lower_mark_eV": -7.2, "upper_mark_eV": -3.3}, "O 2p": {"electrons_per_atom": 4.9, "centre_eV": -2.95, "lower_mark_eV": -7.0, "upper_mark_eV": -0.4}, "F 2p": {"electrons_per_atom": 5.7, "centre_eV": -3.7, "lower_mark_eV": -5.9, "upper_mark_eV": -1.7}}, "shares_within_0.3_eV_of_the_valence_band_top_percent": {"O 2p": 77, "Cu 3d": 18, "F 2p": 2, "the rest": 2}, "shares_within_0.3_eV_of_the_conduction_band_bottom_percent": {"Cu 3d": 75, "O 2p": 11, "F 2p": 9, "S 3p": 1, "the rest": 4}, "shares_of_the_highest_filled_state_percent": {"O 2p": 80, "Cu 3d": 17, "F 2p": 2, "the rest": 2}, "shares_of_the_lowest_empty_state_percent": {"Cu 3d": 75, "O 2p": 11, "F 2p": 9, "the rest": 4}}, "structure": {"cell": {"a": 6.757, "b": 8.529, "c": 6.852, "beta": 110.08}, "sites": [["Na", "4e", 0, 0.3495, 0.25], ["Cu", "4a", 0, 0, 0], ["S", "4e", 0, 0.6963, 0.25], ["O", "8f", 0.1139, 0.2009, 0.6452], ["O", "8f", 0.1511, 0.4031, 0.9063], ["F", "4e", 0, 0.0929, 0.25]], "relaxed_in": "r²SCAN+U (U = 3 eV on Cu)", "starting_structure": "a calculated one from the Materials Project"}, "ground_state": {"method": "r²SCAN+U", "program": "our DFT code", "energy_above_hull_meV_per_atom": 0, "magnetic_order": "antiferromagnetic"}, "notes_on_the_results": {"notes": ["The remaining notes are on the crystal's structure and ground state.", "The electrons with a U may settle in several states, and this is the lowest that a search found in this cell."]}, "run_times": {"this_property": ["Our DFT code, r²SCAN+U single point with density of states (16 atoms, 100 k-points, 1,089-point k-mesh for the density of states, spin-polarised): 91 s on 16 vCPUs (AMD EPYC)."]}}